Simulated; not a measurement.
{"property": "capture of carriers at a defect's level", "host": "4H-SiC", "formula": "SiC", "space_group": "P6_3mc", "defect": "Ti on a site of Si next to an interstitial O", "symbol": "Ti_Si–O_i", "level": "(-1/-2)", "lies_on": "the quasi-cubic site of Si", "method": "Every value is calculated by DFT, and not measured, in our plane-wave PAW DFT code. Each is under its method's name: the screened hybrid HSE06; DD-r²SCAN, which is r²SCAN with a share of 1/ε∞ = 0.151 of unscreened exact exchange; the middle-range hybrid HISS; or plain r²SCAN, whose gap is too narrow. The cell has 160 sites, on r²SCAN's lattice, with a shifted 2×2×2 k-mesh and smooth cutoffs centred on 510 eV (HSE06 and HISS) and 540 eV (DD-r²SCAN and r²SCAN). Each charge's start came from a search of many sites, shapes and spins in r²SCAN and HSE06, on an earlier build. HSE06 relaxed those starts. To find two states that a downhill path joins, one charge's structure is then given the other charge and relaxed. Each method relaxed both states at those spins, and followed each along the line through the minima, with closed shells kept unpolarised. Lower electronic states were searched for at both minima's structures, and not at the other points. The points take a looser SCF tolerance than the default, which moved a test's energy by under 0.2 meV. Where the carrier leaves its orbital on the defect, the difference of the two curves is extended as a straight line. Levels have Kumagai and Oba's correction (Phys. Rev. B 89, 195205), and count from that method's own band edges. The ions beyond the cell are added, as a second vibration that a point charge displaces, to the relaxation energies, Huang–Rhys factors, light, barriers and cross-sections. Cross-sections follow Alkauskas, Yan and Van de Walle (Phys. Rev. B 90, 075202), on each method's anharmonic curves. All take HSE06's electron–phonon coupling with the bands within 26 meV of the edge, uncorrected for the cell's charge, and a point charge's Sommerfeld factor at HSE06's harmonic mean mass. That analysis is by our own code. There is no spin–orbit coupling, dispersion term, vibrational entropy or narrowing of the gap by vibrations.", "lab_check": {"result": "This kind missed most of the marks that were set before it was compared with measurements. Only its levels passed. The figures are HSE06's, mostly for Si, Ge and GaN, and no gate oxide or silicon nitride was checked.", "levels": "Passed in HSE06 and DD-r²SCAN, and missed in the other two. 55 of 57 were found, and missed by 0.13 eV on average (10% of the gap), and by up to 0.67. DD-r²SCAN's missed by 0.13, HISS's by 0.18 and r²SCAN's by 0.28. Differences within a host missed by 0.14 eV, which is 90% of their mean size, though those over 0.2 eV had the right sign in 93% of pairs. The only three in oxides (Ga₂O₃ and ZnO) were all about 0.4 eV too shallow (34 to 71% of their depth). HSE06's gaps of GaN and AlN are 8% too narrow, and the other hybrids' 5 to 16% too wide. Oxides' gaps may be further off.", "relaxation_energies": "Missed. 20 were too large by 0.17 eV on average (53% of the measured mean), as an offset and not a factor, and the other hybrids' were larger still. In GaN about 0.07 eV of that comes from how the measured ones are defined. Changes within a host were good to 28%, and those over 0.1 eV had the right sign in 96% of pairs. Ten phonon energies were 37% too low, largely as they leave out the ions beyond the cell.", "light": "Missed. All 16 energies were too low, by 0.45 eV on average (17%; DD-r²SCAN's missed by 12% and HISS's by 11%) and by up to 1.3 in ZnO, though changes over 0.2 eV within a host all had the right sign. Ten widths in GaN were within 11% on average, but their order was unreliable.", "cross_sections": "Missed badly. 30 of 44 got a value. The 16 that release under three times their relaxation energy were off by a median factor of 10, and by up to 10⁵. The other 14 were off by a median factor of about 6,000, and by up to 10¹⁰ or more, nearly all too low, as were all 7 at attractive centres.", "barriers": "Missed. The cross-sections' own had a value for only 11, which missed by 0.02 eV on average, or as much as their size. Of the 16 classical barriers on the curves, 8 were under 0.1 eV, and the rest were 0.12 to 2.3 eV. So a high barrier or a small cross-section here doesn't show that the real capture is slow."}, "known_error": "A random sample, of 69 levels of 25 defects, was repeated in HSE06 in a cell about twice as large, at one k-point. In gaps over 2 eV the levels moved by 0.3% of the gap on average, the relaxation energies by 1.5% of their mean and the barriers by 5% of theirs. In narrower gaps those were 1.3%, 7% and 27%, the last mostly in a few cases. Cross-sections typically moved under twofold, but at worst by over 10⁵ (in Ge). By the later, fuller set of those repeats, about one in nine distances between the minima, and one in seven Huang–Rhys factors, moved by 10% or more. Searching 26 crossings in all coordinates changed their barriers by about 20% of their mean, and lowered 5 by over 0.1 eV. In a small cell, VASP's HSE06 repeated 172 sums of the two relaxation energies to 0.3% of their mean in the wider gaps, and to 0.5% in the narrower. In one more it ended in another electronic state, and was 55% higher. A barrier that rests on an extended curve is rough. Searching 61 defects again, with three times the random moves, found a lower state at 7 of their 183 stable charges (4%).", "definitions": "Q is the mass-weighted distance along the straight line from the higher charge's minimum (x = 0) to the lower's (x = 1). A charge's relaxation energy is its energy at the other's structure above its own minimum. Its phonon energy is from the cell's curvature along Q about that minimum, and its Huang–Rhys factor counts the phonons in its relaxation. A barrier on the curves is the least classical energy at which the two states meet, with the carrier at its band's edge. Tunnelling or a crossing off the line can make a real activation energy far lower, and a repulsive centre's field adds to it. Marcus's is (released − λ)²/4λ, for the mean relaxation energy λ, where the two are within twofold. A capture is inverted if it releases more than the final charge's relaxation energy. Light's energies are vertical ones, between the level and that band's edge. They're given where they lie in the gap and both charges keep the carrier on the defect, and don't show that it glows. A width is at half height, for a Gaussian. It takes one vibration along the line for all those in the cell, and so is narrower than they would give wherever soft and stiff ones both take part. A cross-section is for direct capture by many phonons alone, into one final structure, and is the coefficient over √(3kT/m), with the density-of-states mass. It leaves out capture through excited or hydrogen-like states, other vibrations, Auger capture and light, so a real one can be far larger. The carrier is taken to be in its band, though many oxides trap holes by themselves. A host's atom between the sites, with an empty site beside it, has sometimes just swung aside by about 1 Å, with its bonds whole. A small v is a vacancy.", "notes_with_values_in_HSE06_unless_they_name_another_method": ["Some of these results are doubtful; see the notes after them."], "band_gap_eV": {"HSE06": 3.14, "DD-r²SCAN": 3.5, "HISS": 3.68, "r²SCAN": 2.61}, "level_above_valence_band_eV": {"HSE06": 1.01, "DD-r²SCAN": 1.14, "HISS": 1.23, "r²SCAN": 0.71}, "distance_between_the_minima_u½Å": {"HSE06": 2.42, "DD-r²SCAN": 2.41, "HISS": 2.5, "r²SCAN": 2.31}, "longest_move_of_an_atom_Å": {"HSE06": 0.35, "DD-r²SCAN": 0.33, "HISS": 0.35, "r²SCAN": 0.32}, "part_of_each_relaxation_energy_from_ions_beyond_the_cell_eV": 0.09, "states": [{"charge": -1, "net_spin_μB": 1, "structure_in_HSE06": "One Ti lies on a 4-fold site of Si, with 1 O at 1.79 Å and 5 C at 2.02 to 2.82 Å. One O lies between the sites, with 3 Si at 1.74 to 2.05 Å, 1 Ti at 1.79 Å and 1 C at 2.06 Å. Those two atoms are 1.79 Å apart.", "relaxation_energy_eV": {"HSE06": 0.56, "DD-r²SCAN": 0.56, "HISS": 0.79, "r²SCAN": 0.31}, "phonon_energy_meV": {"HSE06": 35, "DD-r²SCAN": 34, "HISS": 35, "r²SCAN": 32}, "Huang_Rhys_factor": {"HSE06": 14.0, "DD-r²SCAN": 14.0, "HISS": 21.0, "r²SCAN": 7.7}}, {"charge": -2, "net_spin_μB": 0, "structure_in_HSE06": "One Ti lies on a 4-fold site of Si, with 1 O at 1.89 Å and 4 C at 2.05 to 2.10 Å. One O lies between the sites, with 3 Si at 1.77 to 1.79 Å, 1 Ti at 1.89 Å and 3 C at 2.29 to 2.31 Å. Those two atoms are 1.89 Å apart.", "relaxation_energy_eV": {"HSE06": 1.3, "DD-r²SCAN": 1.27, "HISS": 1.41, "r²SCAN": 1.11}, "phonon_energy_meV": {"HSE06": 49, "DD-r²SCAN": 48, "HISS": 50, "r²SCAN": 46}, "Huang_Rhys_factor": {"HSE06": 26.0, "DD-r²SCAN": 25.0, "HISS": 27.0, "r²SCAN": 23.0}}], "electron_capture": {"reaction": "Ti_Si–O_i(-1) + e⁻ → Ti_Si–O_i(-2)", "centre": "repulsive", "energy_released_eV": {"HSE06": 2.13, "DD-r²SCAN": 2.37, "HISS": 2.46, "r²SCAN": 1.9}, "barrier_rests_on_an_extended_curve_in": "DD-r²SCAN", "Marcus's_barrier_eV": {"HISS": 0.42}, "emitted_light_eV": {"HSE06": 0.82, "DD-r²SCAN": 1.1, "HISS": 1.04, "r²SCAN": 0.78}, "its_width_at_0_K_eV": {"HSE06": 0.58, "DD-r²SCAN": 0.57, "HISS": 0.6, "r²SCAN": 0.55}, "absorbed_light_that_frees_the_carrier_eV": {"HSE06": 2.69, "DD-r²SCAN": 2.92, "HISS": 3.24, "r²SCAN": 2.21}, "direct_multiphonon_cross_section_at_300_K_cm²": {"HSE06": 9.1e-19, "DD-r²SCAN": 1.1e-19, "HISS": 2.6e-19, "r²SCAN": 1e-18}, "its_range_among_the_hybrids_in_decades": 0.9, "in_HSE06": {"coupling_eV_per_u½Å": 0.063, "coupling_taken_at": "Ti_Si–O_i(-1)", "Sommerfeld_factor_at_300_K": 0.014, "coefficient_at_300_K_cm³_per_s": 1.8e-11, "cross_section_cm²": {"150 K": 9.1e-20, "450 K": 3.4e-18}, "its_activation_energy_near_300_K_eV": 0.09}}, "hole_capture": {"reaction": "Ti_Si–O_i(-2) + h⁺ → Ti_Si–O_i(-1)", "centre": "attractive", "energy_released_eV": {"HSE06": 1.01, "DD-r²SCAN": 1.14, "HISS": 1.23, "r²SCAN": 0.71}, "barrier_rests_on_an_extended_curve_in": "HSE06, DD-r²SCAN, HISS and r²SCAN", "barrier_on_the_curves_eV": {"HSE06": 0.06, "HISS": 0.04, "r²SCAN": "0.0 to 0.1, by where the extension begins"}, "Marcus's_barrier_eV": {"HISS": 0.0}, "emitted_light_eV": {"HSE06": 0.45, "DD-r²SCAN": 0.58, "HISS": 0.44, "r²SCAN": 0.4}, "absorbed_light_that_frees_the_carrier_eV": {"HSE06": 2.32, "DD-r²SCAN": 2.4, "HISS": 2.64, "r²SCAN": 1.82}, "doubts_on_the_cross_section": "A value over 2.6e-14 cm² passes what s-wave scattering allows at 300 K, so it only shows that the capture is very fast.", "direct_multiphonon_cross_section_at_300_K_cm²": {"HSE06": 3.6e-13, "DD-r²SCAN": 1.4e-13, "HISS": 4.5e-13}, "its_range_among_the_hybrids_in_decades": 0.5, "in_HSE06": {"coupling_eV_per_u½Å": 0.045, "coupling_taken_at": "Ti_Si–O_i(-1)", "Sommerfeld_factor_at_300_K": 27.0, "coefficient_at_300_K_cm³_per_s": 3.3e-06, "cross_section_cm²": {"150 K": 6.2e-13, "450 K": 2.8e-13}, "its_activation_energy_near_300_K_eV": -0.02}}, "agreement_between_methods": {"the_level_lies": {"in the gap's lower half": "HSE06, DD-r²SCAN, HISS and r²SCAN"}, "the_lower_barrier_on_the_curves_is": {"the hole's": "HSE06, DD-r²SCAN and HISS"}, "the_electron's_capture_is": {"inverted": "HSE06, DD-r²SCAN, HISS and r²SCAN"}, "the_hole's_capture_is": {"inverted": "HSE06, DD-r²SCAN, HISS and r²SCAN"}, "range_of_λ_among_the_hybrids_as_percent_of_its_mean": 19}, "atoms_in_HSE06": {"orbital_that_takes_the_carrier": "By Löwdin's projections at x = 0.5 and one k-point, which can make like atoms differ, it has 38% on C4 (mostly p), 14% on O1 (mostly p) and 14% on Ti1 (mostly d), and 5% on the half of the atoms that is furthest from the defect.", "bonds_and_near_distances_that_change_most_Å_from_-1_to_-2": ["C4–Ti1 2.423 → 2.103", "O1–C4 2.06 → 2.36", "C8–Ti1 2.824 → 3.095", "Si3–O1 2.047 → 1.795", "Si2–O1 2.045 → 1.794", "Ti1–O1 1.793 → 1.888", "Si1–C9 1.928 → 1.978"], "columns": "atom | place at x = 0, in Å from the defect's middle | move to x = 1, in Å | moments at x = 0 and 1, in μB | Bader charges likewise", "nearest_atoms": ["Ti1 | 0.62 -0.36 -0.54 | 0.00 0.00 0.23 | 0.10 0.00 | 1.93 1.95", "O1 | -0.62 0.36 0.54 | -0.28 0.16 -0.15 | 0.19 0.00 | -1.41 -1.65", "Si1 | -0.90 0.52 2.25 | 0.03 -0.02 -0.08 | 0.02 0.00 | 2.92 2.90", "C1 | 0.72 1.60 -1.04 | 0.01 -0.04 0.04 | 0.01 0.00 | -2.63 -2.63", "C2 | -1.03 -1.43 -1.04 | 0.04 0.01 0.04 | 0.01 0.00 | -2.63 -2.63", "C3 | 2.35 -1.35 -0.92 | -0.01 0.01 -0.01 | 0.01 0.00 | -2.71 -2.75", "Si2 | -0.84 2.24 -0.22 | -0.03 -0.04 -0.01 | 0.01 0.00 | 2.89 2.92", "Si3 | -2.36 -0.39 -0.22 | 0.02 0.05 -0.01 | 0.01 0.00 | 2.89 2.91", "C4 | 0.75 -0.43 1.87 | 0.01 0.00 -0.09 | 0.38 0.00 | -2.26 -2.64", "C5 | -2.50 -0.42 1.70 | -0.01 -0.03 0.01 | 0.00 0.00 | -2.82 -2.82", "C6 | -0.88 2.38 1.70 | 0.02 0.02 0.01 | 0.00 0.00 | -2.82 -2.82", "C7 | -2.42 1.40 -0.91 | -0.08 0.05 -0.08 | 0.02 0.00 | -2.81 -2.82", "C8 | 0.67 -0.39 -3.37 | 0.00 0.00 -0.04 | 0.00 0.00 | -2.83 -2.85", "C9 | -0.89 0.51 4.18 | 0.01 -0.01 -0.03 | 0.00 0.00 | -2.86 -2.85"]}, "curves_in_HSE06": {"columns": "x | Q in u½Å | the cell's energy in eV above its own minimum, of Ti_Si–O_i(-1) | of Ti_Si–O_i(-2). Brackets mark a point that the curve leaves out, as one charge's electrons are changing their state there or before it, and a dash one that wasn't obtained.", "points": ["-2.09 | -5.05 | 1.241 | –", "-1.24 | -3.00 | 0.741 | (3.883)", "-0.79 | -1.92 | 0.596 | (3.348)", "-0.43 | -1.04 | 0.172 | 2.318", "0.00 | 0.00 | 0.000 | 1.215", "0.25 | 0.60 | 0.049 | 0.719", "0.50 | 1.21 | 0.180 | 0.342", "0.75 | 1.81 | 0.360 | 0.093", "1.00 | 2.42 | (0.475) | 0.000", "1.31 | 3.18 | (0.687) | 0.184", "1.56 | 3.76 | (1.136) | 0.633", "1.80 | 4.35 | (1.842) | 1.429", "2.04 | 4.93 | – | 2.627"]}, "host_crystal": {"primitive_cell_Å": ["3.0779 0.0000 0.0000", "-1.5390 2.6655 0.0000", "0.0000 0.0000 10.0772"], "supercell_matrix": [[0, 4, 0], [2, -1, -1], [-5, -2, 0]], "nearest_image_Å": 12.3, "means_over_directions_in_r²SCAN": {"optical_permittivity": 6.64, "static_permittivity": 10.0, "mean_longitudinal_optical_phonon_meV": 121}, "masses_of_one_band_and_valley_in_HSE06": {"electron": {"density_of_states": 0.35, "harmonic_mean": 0.34}, "hole": {"density_of_states": 1.6, "harmonic_mean": 0.68}}}, "notes_on_the_results": {"notes_with_values_in_HSE06_unless_they_name_another_method": ["This Ti_Si–O_i(-1) lies 0.99 eV above the lowest that was found at that charge, and so is metastable. The level between the two charges' lowest states is at 2.00 eV from the valence band's edge.", "Ti_Si–O_i(-1) is never the lowest charge (a negative U), by at least 0.56 eV: 0 and -2 are equal at 2.57 eV from the valence band's edge.", "In HSE06, DD-r²SCAN, HISS and r²SCAN the carrier changes its orbital on the defect between the minima. The curves keep to one orbital, so barriers beyond that change are less sure.", "In r²SCAN the range of the hole's barrier includes an extension from a point at which two orbitals seem to mix, which tends to be too high."]}, "run_times": ["HSE06 relaxation and search for lower electronic states in our DFT code, 4 runs (161 atoms): 29 to 51 s each on one H100.", "HSE06 in our DFT code: both charges' relaxations, the points of both curves, and the searches for lower electronic states (161 atoms): 251 s on one H100.", "HSE06 relaxation of the perfect supercell, and band edges in the primitive cell, in our DFT code (160 atoms): 17 s on one H200.", "HSE06 electron–phonon couplings with the band edges in our DFT code (161 atoms): 141 s on one H100.", "DD-r²SCAN in our DFT code: both charges' relaxations, the points of both curves, and the searches for lower electronic states (161 atoms): 351 s on one H100.", "DD-r²SCAN relaxation of the perfect supercell, and band edges in the primitive cell, in our DFT code (160 atoms): 22 s on one H200.", "HISS in our DFT code: both charges' relaxations, the points of both curves, and the searches for lower electronic states (161 atoms): 313 s on one H100.", "HISS relaxation of the perfect supercell, and band edges in the primitive cell, in our DFT code (160 atoms): 24 s on one H200.", "r²SCAN in our DFT code: both charges' relaxations, the points of both curves, and the searches for lower electronic states (161 atoms): 1,527 s on 32 vCPUs (AMD EPYC 9755).", "r²SCAN relaxation of the perfect supercell, and band edges in the primitive cell, in our DFT code (160 atoms): 27 s on 32 vCPUs (AMD EPYC)."]}